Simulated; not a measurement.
{"formula": "Rb5GeP3", "space_group": "Pnma", "property": "refractive index and optical absorption", "method": {"name": "r²SCAN+rVV10 by independent particles, moved to HSE06's gap, without excitons, local fields, phonons or spin–orbit coupling", "program": "dft", "known_error": "In our tests on 54 crystals with direct gaps over 1.2 eV, it missed the refractive index measured below the gap by 3% on average, while Abbe numbers were about a quarter too high, and absorption near the edge was often only half the measured."}, "notes": ["The onsets share the error of HSE06's gap. In our tests on 150 semiconductors to which it gave 1 to 4 eV, HSE06 missed the measured gap by 0.3 eV on average, and was up to about 1 eV too narrow in ionic ones."], "caution": "The crystal's structure or ground state is in some doubt; see the notes after the results.", "structure": {"cell": {"a": 13.851, "b": 5.534, "c": 15.164}, "sites": [["Rb", "4c", 0.0539, 0.25, 0.1529], ["Rb", "4c", 0.066, 0.25, 0.4459], ["Rb", "4c", 0.1167, 0.25, 0.6828], ["Rb", "4c", 0.2807, 0.25, 0.287], ["Rb", "4c", 0.3553, 0.25, 0.5455], ["Ge", "4c", 0.2614, 0.25, 0.9261], ["P", "4c", 0.1, 0.25, 0.9057], ["P", "4c", 0.3135, 0.25, 0.0672], ["P", "4c", 0.3665, 0.25, 0.8107]], "relaxed_in": "r²SCAN+rVV10", "starting_structure": "a measured one from the Crystallography Open Database"}, "values": {"refractive_index_at_long_wavelengths": 2.39, "electronic_permittivity": 5.72, "refractive_index_at_589_nm": 2.87, "refractive_index_at_589_nm_by_polarisation": {"along a": 3.12, "along b": 2.25, "along c": 3.17}, "birefringence_at_long_wavelengths": 0.464, "birefringence_at_589_nm": 0.917, "abbe_number": null, "onset_of_direct_absorption_at_1_per_μm_eV": 1.72, "onset_above_band_gap_eV": 0.26, "onset_of_direct_absorption_at_10_per_μm_eV": 2.27, "direct_absorption_at_589_nm_per_μm": 9.3, "efficiency_of_an_ideal_solar_cell_0.5_μm_thick_by_direct_absorption_percent": 22.9}, "ground_state": {"method": "r²SCAN+rVV10", "program": "dft", "energy_above_hull_meV_per_atom": 0, "magnetic_order": "none"}, "notes_on_the_results": {"notes": ["Every transition is moved up by 0.42 eV, which makes the least direct gap 1.64 eV, as in HSE06. The band gap in HSE06 is 1.46 eV, and without phonons nothing is absorbed between the two.", "The transition across r²SCAN+rVV10's least direct gap, at Γ, is weak: its Kane energy 2|p|²/m is 0.06 eV, as a mean over polarisations (0.00 along a, 0.00 along b and 0.18 along c). That is summed over the 2 transitions within about 0.03 eV of the lowest. The first transition at that point whose mean Kane energy is 1 eV or more lies 0.58 eV higher.", "Some polarisation reaches 1 per μm at 1.69 eV, and at 2.13 eV all of them do, a spread of 0.43 eV. By axis, it is first reached at 1.72 eV along a, 2.13 eV along b and 1.69 eV along c.", "Up to 9 eV, the mean ε₂, smoothed by 0.1 eV, has peaks of 5.5 at 2.9 eV and 8.4 at 5.2 eV.", "Light of 589 nm lies above the direct gap, so the index there is the real part of a complex one, which we haven't tested and which can change fast with the wavelength. The mean index doesn't rise from 656 nm to 486, where it is 2.86 and 2.79, so it has no Abbe number.", "Sunlight (AM1.5G) offers 30.6 mA/cm² above the band gap of 1.46 eV, of which a film 500 nm thick on a mirror, with no reflection at its front, absorbs 21.6 by direct transitions. With only the radiative loss of a perfect absorber with that gap, a film's efficiency would be 22.9%.", "The remaining notes are on the crystal's structure and ground state.", "At its size, the gap in r²SCAN+rVV10 is typically 20 to 40% too narrow, by our tests, and can be under half the real one."]}, "run_times": {"this_property": ["HSE06 single point with band energies (36 atoms, 4 k-points, bands at 8 k-points): 49 s on 32 vCPUs (AMD EPYC).", "r²SCAN+rVV10 single point with independent-particle optics (36 atoms, 20 k-points, 348 bands, k·p interpolation between the k-points): 81 s on 16 vCPUs (AMD EPYC).", "r²SCAN+rVV10 single point with independent-particle optics (36 atoms, 20 k-points, 1 k-point for the optics, 58 empty bands): 40 s on 16 vCPUs (AMD EPYC).", "Together these used 58 vCPU-minutes."]}}